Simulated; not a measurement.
{"film": "amorphous La₂Hf₂O₇", "guest": "Os", "charge": "+2", "method": "Plane-wave PAW DFT in our DFT code, at Γ, in fixed periodic cells with one added atom of the guest. Many starts were proposed by a learned potential, and r²SCAN found every structure here, with a cutoff of 330 eV, coarse grids and a held total spin. Energies are single points at those structures, with a free spin and the program's search for lower electronic states, in r²SCAN, r²SCAN+rVV10 and PBEsol at 570 eV, and in HSE06 and DD-PBE0 at 510 eV. (The cutoffs are smooth, and the program's warnings quote their upper ends, 10% higher.) Another method may prefer another site, spin or path than r²SCAN's. DD-PBE0 is PBE0 with 1/ε∞ of exact exchange, here 0.24. A full shell with a wide gap was tested for a magnetic state only in r²SCAN. There is no spin–orbit coupling, and no thermal or zero-point term. A cell's highest filled and lowest empty Kohn–Sham levels are given where they lie at the guest, shifted for its images, which can put them outside the gap.", "cells": "The film is modelled by 6 periodic cells, with no surface, which were chosen from 8 for a low energy and a wide gap. First the learned potential PET-MAD-S 1.6 quenched them from the melt at a median rate of about 80 K/ps, with springs to keep hot anions from pairing. r²SCAN, in an earlier build of our DFT code, then aged each by keeping whichever of over 100 local disturbances lowered it, and r²SCAN+rVV10 relaxed it to zero stress. This record uses 2 of them.", "check_against_measurements": "This film and charge haven't been checked. In the method's main check, which it missed, singly charged ions' barriers in SiO₂ and As₂Se₃ were about a quarter too low. Six looser comparisons were from 56% too low to 31% too high, and four disputed or doubtful measurements were missed by factors of 2 to 9.", "known_errors": "Cells' barriers scatter by a median 21% of their mean. A missed chain leaves a barrier too high, and a missed site too low. Searched twice as hard from another seed, 11 barriers under 2.8 eV moved by a mean of 7% (37% at worst). Higher ones are usually too high: 11 moved by a mean of 12% (39% at worst), mostly downwards. The RPA, at r²SCAN's structures, differed from 113 full shells' barriers by a mean of 4%, and VASP's r²SCAN from 14 barriers by 1%. In cells four times as large, 9 barriers at charge +1 moved by a mean of 1.4%, and 3 other saddles weren't found again. Real films have rarer and deeper traps, and other defects, than a few small cells do.", "film_alone": {"atoms_in_a_cell": {"Hf": 20, "La": 20, "O": 70}, "density_g_per_cm3": 7.73, "r²SCAN_permittivity_at_Γ_as_a_median_of_three_cells": {"static": 21.91, "optical": 4.13}, "gap_at_Γ_eV": {"r²SCAN": 4.1, "r²SCAN+rVV10": 4.03, "PBEsol": 3.6, "HSE06": 5.19, "DD-PBE0": 5.84}}, "definitions": "A cell's barrier is the highest top on the lowest chain of hops found that takes the guest from its lowest site to a site at least 10 Å away, and counts from the lowest site. The search, in r²SCAN, pulled the guest from the low sites in many directions, ran elastic bands between some of them, converged the saddles that mattered, and relaxed to both sides of each. The other methods were run only at the first site and r²SCAN's one or two highest tops, so they can miss their own highest. It's that atom's own barrier, with no field and no other defect. The charge is the whole cell's, and the barrier has no correction for its images. The film's strain energy is that of its atoms as they stand, with the guest taken away, over the untouched film. Its lasting change compares the last site with the first, each emptied and relaxed. Two of the film's atoms count as bonded up to 0.33 Å over their covalent radii's sum, unless both are Si, Ge, B or P and they share two or more N, O or C neighbours. A bond is listed as broken or made only if their distance also changes by over 0.5 Å, and a metal's contacts with metals, Si or Ge aren't listed.", "this_charge's_mean_energy_over_the_stablest_at_mid-gap_eV": {"r²SCAN": 0.0, "HSE06": 0.0}, "mean_barrier_eV": {"r²SCAN": 2.76, "r²SCAN+rVV10": 2.78, "PBEsol": 2.62, "HSE06": 2.81, "DD-PBE0": 2.82}, "methods_spread_percent_of_r²SCAN's": 7, "methods_agree_on_the_cells'_order": true, "rates": {"about": "log₁₀ of the rate a second of such a move, from each method's mean barrier, with an assumed prefactor of 10¹³ a second, no field, and the film and the charge unchanged. An error of 0.2 eV is 1.5 powers of ten at 400 °C.", "100 °C": {"r²SCAN": -24.3, "r²SCAN+rVV10": -24.5, "PBEsol": -22.4, "HSE06": -25.0, "DD-PBE0": -25.1, "r²SCAN's_slowest_and_fastest_cells": [-34.9, -13.7]}, "400 °C": {"r²SCAN": -7.7, "r²SCAN+rVV10": -7.8, "PBEsol": -6.6, "HSE06": -8.0, "DD-PBE0": -8.1, "r²SCAN's_slowest_and_fastest_cells": [-13.6, -1.8]}}, "by_cell": {"cell 1": {"search": "7 paths that a learned potential proposed, 542 pulls and 21 bands met 199 sites and 57 converged saddles, in 20,922 force calls, of which the last 4,332 gained little or nothing.", "barrier_eV": {"r²SCAN": 1.97, "r²SCAN+rVV10": 1.99, "PBEsol": 1.84, "HSE06": 1.97, "DD-PBE0": 1.98}, "r²SCAN": {"lowest_site": {"film's_bonds_changed": "none", "neighbours_Å": "O 1.94, O 2.01, O 2.03, O 2.09", "guest's_Bader_charge_e": 1.03, "cell's_moment_μB": 2.0, "guest's_Hirshfeld_moment_μB": 1.44, "highest_filled_level": {"over_the_film's_valence_edge_eV": 1.11, "share_on_the_guest": 0.58}, "lowest_empty_level": {"over_the_film's_valence_edge_eV": 2.33, "share_on_the_guest": 0.59}, "film's_strain_energy_eV": 3.19, "atoms_within_3.6_Å_of_the_guest_xyz": "O 0.27 1.52 1.18; O -1.93 -0.46 0.34; O -0.05 -1.68 -1.13; O 1.85 0.41 -0.89; Hf 1.98 -1.74 -0.50; La -1.80 -0.24 -2.47; O 2.70 -0.82 1.28; La -1.01 -2.76 1.40; O -0.05 1.36 -3.05; La -1.84 2.71 1.14; La 1.96 2.92 -0.22; O -2.47 2.03 -1.54"}, "highest_top": {"distance_from_the_lowest_site_Å": 4.7, "film's_bonds_changed_since_then": {"broken": {"La–O": 2}, "made": {"La–O": 1}}, "neighbours_Å": "O 1.89, O 1.96, O 2.02, O 2.42, La 2.86", "guest's_Bader_charge_e": 0.97, "cell's_moment_μB": 2.0, "guest's_Hirshfeld_moment_μB": 1.4, "highest_filled_level": {"over_the_film's_valence_edge_eV": 1.68, "share_on_the_guest": 0.61}, "lowest_empty_level": {"over_the_film's_valence_edge_eV": 2.94, "share_on_the_guest": 0.57}, "film's_strain_energy_eV": 4.9, "atoms_within_3.6_Å_of_the_guest_xyz": "O 1.11 0.57 1.42; O -1.13 1.38 -0.81; O -0.31 -0.99 -1.73; O -0.45 -2.21 0.89; La 1.91 -1.76 -1.19; La -0.34 -0.87 2.81; O -2.80 -0.35 1.02; Hf -2.96 1.61 0.30; La -1.95 0.10 -2.79; La 0.17 3.38 -0.55; Hf 3.16 1.16 1.17"}, "hops": [{"top_eV": 1.78, "neighbours_at_the_top_Å": "O 1.96, O 2.03, O 2.12, O 2.32, O 2.59, Hf 2.74", "next_site_eV": 0.28, "neighbours_there_Å": "O 1.94, O 1.95, O 2.06, O 2.09, La 3.01", "guest_moves_Å": 4.2, "film's_largest_move_Å": 0.8, "lesser_sites_passed": 3}, {"top_eV": 1.97, "neighbours_at_the_top_Å": "O 1.89, O 1.96, O 2.02, O 2.42, La 2.86", "next_site_eV": 0.86, "neighbours_there_Å": "O 1.82, O 1.90, O 1.99", "guest_moves_Å": 1.9, "film's_largest_move_Å": 0.6, "lesser_sites_passed": 2}, {"top_eV": 1.78, "top_is": "the highest point of a pull or a band, as no saddle converged", "neighbours_at_the_top_Å": "O 1.81, O 1.94, O 2.38, O 2.52, La 3.04", "next_site_eV": 0.04, "neighbours_there_Å": "O 1.92, O 1.98, O 2.06, O 2.28, La 2.90, La 3.57", "guest_moves_Å": 1.5, "film's_largest_move_Å": 1.3, "lesser_sites_passed": 1}, {"top_eV": 1.68, "neighbours_at_the_top_Å": "O 1.92, O 1.92, O 2.19, O 2.60", "next_site_eV": 0.38, "neighbours_there_Å": "O 1.90, O 2.00, O 2.02, O 2.14", "guest_moves_Å": 4.1, "film's_largest_move_Å": 3.1, "lesser_sites_passed": 7}, {"top_eV": 1.64, "neighbours_at_the_top_Å": "O 1.97, O 1.99, O 2.14, O 2.23, La 3.07", "next_site_eV": 0.62, "neighbours_there_Å": "O 1.93, O 1.94, O 2.04, O 2.08, La 3.34", "guest_moves_Å": 1.5, "film's_largest_move_Å": 2.1, "lesser_sites_passed": 3}, {"top_eV": 1.97, "neighbours_at_the_top_Å": "O 1.82, O 1.93, O 1.95, La 3.52, La 3.62", "next_site_eV": 0.44, "neighbours_there_Å": "O 1.91, O 1.97, O 2.08, O 2.09, La 2.87", "guest_moves_Å": 1.7, "film's_largest_move_Å": 1.5}], "film's_bonds_changed_at_the_end": {"broken": {"La–O": 2}, "made": {"La–O": 2}}, "lasting_change_in_the_film_eV": 0.0}}, "cell 2": {"search": "20 paths that a learned potential proposed, 906 pulls and 23 bands met 511 sites and 116 converged saddles, in 43,951 force calls, of which the last 4,912 gained little or nothing. It had gone on from a lower site that was found after it first ended.", "barrier_eV": {"r²SCAN": 3.55, "r²SCAN+rVV10": 3.57, "PBEsol": 3.4, "HSE06": 3.65, "DD-PBE0": 3.67}, "r²SCAN": {"lowest_site": {"film's_bonds_changed": {"broken": {"Hf–O": 1, "La–O": 22}, "made": {"Hf–O": 3, "La–O": 20}}, "neighbours_Å": "O 1.90, O 2.01, O 2.08, O 2.09", "guest's_Bader_charge_e": 1.0, "cell's_moment_μB": 2.0, "guest's_Hirshfeld_moment_μB": 1.45, "highest_filled_level": {"over_the_film's_valence_edge_eV": 1.46, "share_on_the_guest": 0.65}, "lowest_empty_level": {"over_the_film's_valence_edge_eV": 3.18, "share_on_the_guest": 0.55}, "film's_strain_energy_eV": 4.99, "atoms_within_3.6_Å_of_the_guest_xyz": "O 1.07 1.45 0.59; O -1.52 -1.26 -0.36; O 0.82 0.51 -1.84; O -0.50 -0.30 2.01; La -1.10 2.74 0.65; Hf -0.86 1.64 -2.50; Hf 0.86 -1.80 2.50; O 2.88 -1.32 -0.53; Hf -2.54 -1.16 1.61; O -2.46 1.85 -1.17; Hf 2.45 -0.62 -2.38; O -1.41 -0.20 -3.26"}, "highest_top": {"distance_from_the_lowest_site_Å": 7.4, "film's_bonds_changed_since_then": {"broken": {"Hf–O": 5, "La–O": 22}, "made": {"Hf–O": 4, "La–O": 24}}, "neighbours_Å": "O 1.82, O 1.84, La 3.08", "guest's_Bader_charge_e": 0.89, "cell's_moment_μB": 2.0, "guest's_Hirshfeld_moment_μB": 1.54, "highest_filled_level": {"over_the_film's_valence_edge_eV": 1.22, "share_on_the_guest": 0.51}, "lowest_empty_level": {"over_the_film's_valence_edge_eV": 2.11, "share_on_the_guest": 0.73}, "film's_strain_energy_eV": 5.08, "atoms_within_3.6_Å_of_the_guest_xyz": "O 1.11 -1.41 -0.32; O -1.48 0.73 -0.81; O 1.58 1.04 -2.02; Hf -0.31 1.43 -2.57; O -0.46 -1.93 2.24; O 2.61 0.60 1.48; La -0.68 0.27 2.99; O -0.69 2.31 1.97; O -0.40 -0.59 -3.05; La -0.58 -3.24 0.12; La 2.02 -1.10 -2.77"}, "hops": [{"top_eV": 1.45, "neighbours_at_the_top_Å": "O 1.94, O 1.95, O 1.99", "next_site_eV": 0.14, "neighbours_there_Å": "O 1.96, O 2.01, O 2.05, O 2.06, La 3.02", "guest_moves_Å": 0.3, "film's_largest_move_Å": 1.2, "lesser_sites_passed": 4}, {"top_eV": 1.28, "neighbours_at_the_top_Å": "O 1.90, O 1.96, O 2.15, O 2.34", "next_site_eV": 0.34, "neighbours_there_Å": "O 1.90, O 1.97, O 2.02, O 2.33, Hf 2.76, La 3.42", "guest_moves_Å": 0.9, "film's_largest_move_Å": 1.5, "lesser_sites_passed": 3}, {"top_eV": 2.75, "neighbours_at_the_top_Å": "O 1.96, O 2.03, O 2.16, O 2.30, O 2.54, La 3.11", "next_site_eV": 0.31, "neighbours_there_Å": "O 1.92, O 1.95, O 2.04, O 2.07, La 3.01", "guest_moves_Å": 3.3, "film's_largest_move_Å": 2.3, "lesser_sites_passed": 9}, {"top_eV": 3.55, "neighbours_at_the_top_Å": "O 1.99, O 2.07, O 2.09, O 2.09, O 2.56, La 2.79", "next_site_eV": 2.11, "neighbours_there_Å": "O 1.91, O 2.07, O 2.08, O 2.16", "guest_moves_Å": 4.9, "film's_largest_move_Å": 2.2, "lesser_sites_passed": 6}, {"top_eV": 3.55, "neighbours_at_the_top_Å": "O 1.82, O 1.84, La 3.08", "next_site_eV": 1.41, "neighbours_there_Å": "O 1.97, O 2.00, O 2.00, O 2.04, La 2.84", "guest_moves_Å": 2.2, "film's_largest_move_Å": 1.5, "lesser_sites_passed": 2}, {"top_eV": 2.73, "top_is": "the highest point of a pull or a band, as no saddle converged", "neighbours_at_the_top_Å": "O 1.91, O 1.93, O 1.99, La 2.98", "next_site_eV": 2.29, "neighbours_there_Å": "O 1.87, O 1.93, O 2.03, La 3.21", "guest_moves_Å": 2.2, "film's_largest_move_Å": 1.7, "lesser_sites_passed": 3}], "film's_bonds_changed_at_the_end": {"broken": {"Hf–O": 4, "La–O": 18}, "made": {"Hf–O": 4, "La–O": 20}}, "lasting_change_in_the_film_eV": 0.09}}}, "doubts": ["Some of these results are doubtful; see the notes after them."], "notes_on_the_results": {"doubts": ["In cell 2 the guest leaves the film damaged, so a lower way probably exists, which may be a collective one."]}, "run_times": ["further relaxations at one charge, in r²SCAN at the searches' cutoff, in our DFT code, 2 runs (111 atoms): 253 to 302 s each on one H100.", "a stretch of the search for hops, in r²SCAN at the searches' cutoff, in our DFT code, 9 runs (111 atoms): 887 to 4,243 s each on one H100.", "searches for saddles and their ends with a learned potential, and not DFT, 6 runs (111 atoms): 261 to 521 s each on one shared H100.", "saddles from proposed paths, in r²SCAN at the searches' cutoff, in our DFT code, 3 runs (111 atoms): 531 to 750 s each on one H100.", "bands that could complete a lower chain, in r²SCAN at the searches' cutoff, in our DFT code, 2 runs (111 atoms): 51 to 127 s each on one H100.", "single points in r²SCAN, with the search for lower states, in our DFT code, 8 runs (110 to 111 atoms): 296 to 1,914 s each on 8 vCPUs (AMD EPYC 9755).", "single points in r²SCAN, then r²SCAN+rVV10, then PBEsol, with the search for lower states, in our DFT code, 6 runs (111 atoms): 644 to 1,268 s each on 8 vCPUs (AMD EPYC 9755).", "single points in HSE06, then DD-PBE0, with the search for lower states, in our DFT code, 6 runs (111 atoms): 41 to 85 s each on one H100.", "relaxations of the film with the guest taken out, in r²SCAN at the searches' cutoff, in our DFT code, 3 runs (110 atoms): 526 to 1,021 s each on 4 vCPUs (AMD EPYC 9755)."]}